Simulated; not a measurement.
{"formula": "Zn2Te3O8", "space_group": "C2/c", "property": "the electronic and static permittivities, Born charges and optical vibrations at Γ", "method": {"name": "the dielectric response, starting from the crystal as relaxed in LDA", "program": "our DFT code", "run_in": "LDA", "as_run": ["Our DFT code calculated the response to a field and the vibrations at Γ by perturbation theory in LDA, for the relaxed crystal. The k-mesh may be coarse for the vibrations. It wasn't refined further, since a small error in their forces would change the static permittivity by under 4%."], "by_quantity": ["birefringence: LDA, of the electrons alone, at long wavelengths; in size", "refractive index: LDA, of the electrons alone, at long wavelengths"], "in_general": "Perturbation theory gives the electronic permittivity and, except in most magnets, the Born charges. Where it can't take the ground state's functional, another stands in. Harmonic vibrations give the ions' part. Against measurements, r²SCAN's electronic permittivity was typically 5% off (HSE06's 2%), at worst 31% high or 66% low, and the top frequency 3%. Across 120 crystals, r²SCAN's static permittivity was typically 4% off below 20, and 21% above. Our DFT code gives the electrons' response and force constants. A repeat uses VASP. Our own scripts take slopes where runs give only forces or Berry phases, impose symmetry and sum rules, find the modes, and apply Gonze and Lee's formulas."}, "notes": ["Our DFT code calculated the response to a field and the vibrations at Γ by perturbation theory in LDA, for the relaxed crystal. The k-mesh may be coarse for the vibrations. It wasn't refined further, since a small error in their forces would change the static permittivity by under 4%."], "structure": {"cell": {"a": 12.392, "b": 5.115, "c": 11.504, "beta": 99.39}, "sites": [["Zn", "8f", 0.2296, 0.211, 0.3448], ["Te", "4e", 0, 0.8407, 0.25], ["Te", "8f", 0.1329, 0.2026, 0.0498], ["O", "8f", 0.0836, 0.0687, 0.3586], ["O", "8f", 0.1124, 0.1208, 0.6365], ["O", "8f", 0.1933, 0.382, 0.1896], ["O", "8f", 0.2333, 0.5166, 0.4641]], "relaxed_in": "LDA", "starting_structure": "a measured one from the Crystallography Open Database"}, "values": {"electronic_permittivity": 4.66, "static_permittivity": 17.5, "refractive_index": 2.158, "birefringence": 0.263, "lowest_optical_vibration_at_Γ_in_cm⁻¹": 53, "highest_vibration_at_Γ_without_the_longitudinal_shift_in_cm⁻¹": 735, "highest_vibration_at_Γ_with_the_longitudinal_shift_in_cm⁻¹": 744}, "notes_on_the_results": {"notes": ["Electronic permittivity ε∞, with the ions held: 4.19 along b, and from 4.45 to 5.34 in the plane of a and c, with a mean of 4.66. Well below the gap and above the vibrations, the mean gives a refractive index of 2.158, and the birefringence is 0.263.", "Born charges in e, as means over directions, with their range over an element's sites: Zn +2.45, Te +3.90 to +4.13, O −2.37 to −1.96.", "Static permittivity, with the ions free and the cell held: 11.7 along b, and from 16.2 to 24.7 in the plane of a and c, with a mean of 17.5. Of the 12.8 that the ions add to the mean, 2.13 comes from the vibration at 229 cm⁻¹ (kinetic energy 48% O, 29% Te and 23% Zn), 1.33 from that at 263 cm⁻¹ (54% O, 34% Zn and 12% Te) and 1.22 from that at 117 cm⁻¹ (52% O, 38% Te and 10% Zn). The lowest vibration that adds 0.1 or more is at 53 cm⁻¹ (55% Te and 36% O), and adds 0.35. The polar vibrations' mean frequency, weighted by what each adds and taken over inverse squares, is 156 cm⁻¹.", "Optical vibrations at Γ, without the longitudinal shift, run from 53 to 735 cm⁻¹, and number 75. The lowest one's kinetic energy is 55% Te and 36% O, and the highest one's 90% O. With the field that a long polar wave brings, the highest frequency in any direction is 744 cm⁻¹."]}, "run_times": {"this_calculation": ["Our DFT code, LDA DFPT Γ-point phonons, permittivity and Born charges with their ground state (26 atoms, 30 k-points, 30-point k-mesh for the density and further k-points of its own for the field's response): 59 s on 16 vCPUs (AMD EPYC)."]}}